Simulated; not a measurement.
{"formula": "Zr6SnSb", "space_group": "Amm2", "property": "relaxed structure and formation energy", "method": {"name": "r²SCAN", "program": "dft", "known_error": "On alloys and other crystals with few anions or none in our tests, it missed measured formation enthalpies by 0.05 eV per atom and volumes by 1.5% on average. Its competing phases and elements may have used any of our builds. Put on one zero, their energies agreed within 0.13 meV per atom in nine of ten, but about one magnetic run in fifty ended in another state."}, "notes": ["A learned potential took the relaxation's first steps, and DFT finished it. No distortion of lower symmetry was looked for, except any that an order of spins or orbitals brings, so the crystal may be unstable against one.", "The values with spin–orbit coupling rest on a further run, with no atom moved. All the others leave it out.", "The hull is built from a list of measured and predicted phases of these elements, in the same method. Most of those were relaxed by a learned potential and then loosely by DFT, which in a few left the potential's cell as it was.", "In our tests the cohesive energies of 22 transition metals missed by 0.4 eV per atom on average, and a compound carries its elements' errors in proportion.", "The states at the Fermi level are averaged over about 0.1 eV.", "A label such as Zr1 counts that element's sites, in the structure's order.", "The formation energy is relative to ω-Zr (lower in r²SCAN than its usual form), grey Sn and rhombohedral Sb.", "Our list of phases has no other structure of this formula, so none was compared.", "r²SCAN puts grey tin, the reference for Sn, about 0.1 eV per atom too far below white tin, the metal (against the real difference in Mehl et al., arXiv:2010.07168). So a metal's formation energy can be about 0.1 eV too high for each Sn atom, as our fit to measured intermetallics also finds, with a wide scatter. That changes its energy above the hull only where elemental Sn is a competing phase."], "structure": {"cell": {"a": 5.156, "b": 6.719, "c": 10.27}, "sites": [["Zr", "2a", 0, 0, 0], ["Zr", "2b", 0.5, 0, 0.2601], ["Zr", "4d", 0, 0.227, 0.7288], ["Zr", "4e", 0.5, 0.2282, 0.5316], ["Sn", "2a", 0, 0, 0.4617], ["Sb", "2b", 0.5, 0, 0.7981]], "relaxed_in": "r²SCAN", "before_relaxation": {"source": "a calculated one from the Alexandria database", "space_group": "Amm2", "cell": {"a": 5.178, "b": 6.706, "c": 10.291}, "sites": [["Zr", "2a", 0, 0, 0], ["Zr", "2b", 0.5, 0, 0.2616], ["Zr", "4d", 0, 0.228, 0.7297], ["Zr", "4e", 0.5, 0.2294, 0.5325], ["Sn", "2a", 0, 0, 0.463], ["Sb", "2b", 0.5, 0, 0.7987]]}}, "values": {"formation_energy_eV_per_atom": -0.444, "energy_above_hull_meV_per_atom": 55, "cohesive_energy_eV_per_atom": 5.44, "band_gap_eV": 0.0, "states_at_fermi_level_per_eV_per_atom": 0.67, "unenhanced_sommerfeld_coefficient_mJ_per_K2_per_mol_of_atoms": 1.58, "density_g_per_cm3": 7.35, "volume_Å3_per_atom": 22.24, "magnetic_order": "none", "formation_energy_with_spin_orbit_eV_per_atom": -0.444, "band_gap_with_spin_orbit_eV": 0.0, "states_at_fermi_level_with_spin_orbit_per_eV_per_atom": 0.67, "dimensions_of_bonding": 3, "is_polar": true, "nearest_neighbours_Å": {"Zr–Zr": 2.97, "Zr–Sb": 3.01, "Zr–Sn": 3.01}, "neighbours": {"Zr1": "10 Zr (2 at 2.98, 6 at 3.18 and 2 at 3.71 Å), 2 Sb at 3.31 Å and 2 Sn at 3.38 Å", "Zr2": "10 Zr (2 at 2.97, 6 at 3.18 and 2 at 3.71 Å), 2 Sn at 3.31 Å and 2 Sb at 3.38 Å", "Zr3": "8 Zr at 2.98 to 3.67 Å, 2 Sn at 3.01 and 3.14 Å and 2 Sb at 3.08 Å", "Zr4": "8 Zr at 2.97 to 3.65 Å, 2 Sb at 3.01 and 3.14 Å and 2 Sn at 3.08 Å", "Sn": "12 Zr at 3.01 to 3.38 Å [anticuboctahedron]", "Sb": "12 Zr at 3.01 to 3.38 Å [anticuboctahedron]"}, "lowest_mixture_of_other_formulas": [{"formula": "Zr3Sb", "space_group": "I-4", "share_of_atoms": 0.5, "formation_energy_eV_per_atom": -0.577, "structure_is_from": "the Materials Project"}, {"formula": "Zr5Sn3", "space_group": "P6_3/mcm", "share_of_atoms": 0.333, "formation_energy_eV_per_atom": -0.633, "structure_is_from": "the Materials Project"}, {"formula": "Zr", "share_of_atoms": 0.167}], "energy_above_that_mixture_meV_per_atom": 55}, "notes_on_the_results": {"notes": ["No lower state came from starting with parallel or opposed spins."]}, "run_times": {"relaxation_and_ground_state": ["The learned potential PET-MAD, first guess at the structure, which DFT may not use (8 atoms): 11 s on 4 vCPUs (AMD EPYC).", "r²SCAN single point, 9 runs (8 atoms): from 19 s (192 k-points, light settings) to 48 s (512 k-points) on 4 vCPUs (AMD EPYC), summing to 4.7 min.", "r²SCAN single point, 4 runs (16 atoms, spin-polarised, light settings): from 21 s (96 k-points) to 40 s (126 k-points) on 16 vCPUs (AMD EPYC), summing to 1.8 min.", "r²SCAN relaxation (8 atoms, 216 k-points, 8 steps): 20 s on 16 vCPUs (AMD EPYC).", "r²SCAN single point with band energies (8 atoms, 240 k-points, bands at 218 k-points): 14 s on 16 vCPUs (AMD EPYC).", "r²SCAN single point with density of states (8 atoms, 126 k-points, 1,008-point k-mesh for the density of states): 13 s on 16 vCPUs (AMD EPYC).", "r²SCAN+SOC single point with density of states (8 atoms, 126 k-points, 1,008-point k-mesh for the density of states): 39 s on 16 vCPUs (AMD EPYC).", "Together these used 72 vCPU-minutes."]}}